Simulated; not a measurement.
{"formula": "Zr3FeN", "space_group": "Cmcm", "property": "Bader charges", "method": {"name": "r²SCAN, with Bader's analysis of the density", "program": "our DFT code", "known_error": "In our tests on over 100 crystals, our DFT code's and VASP's mean charges of an element differed by 0.01 e in the median, and by about 0.3 e at most, in perchlorates, where our DFT code's match a calculation with all the electrons."}, "notes": ["Sites are numbered by element in the order of the structure's list, and are given only where an element's atoms differ by 0.05 e or more.", "A Bader charge is not an oxidation state: in a salt it's usually smaller, and in an alloy it also counts how the atoms share the space.", "Our own script averages the atoms' charges, and gives any maximum of the density on a bond between two like atoms of a non-metal or metalloid to those atoms.", "Electrons between the atoms, as in an electride, count as an atom's unless the density has a maximum there.", "The remaining notes are on the crystal's structure and ground state.", "r²SCAN can give a metal moments that are too large, or that the real one lacks, and can choose the wrong order."], "structure": {"cell": {"a": 3.324, "b": 11.35, "c": 8.693}, "sites": [["Zr", "4c", 0, 0.0616, 0.25], ["Zr", "8f", 0, 0.3678, 0.0606], ["Fe", "4c", 0, 0.7427, 0.25], ["N", "4a", 0, 0, 0]], "relaxed_in": "r²SCAN", "starting_structure": "a calculated one, made by putting other elements into a structure from the Materials Project or the Crystallography Open Database and relaxing it with the learned potential PET-OMat"}, "values": {"mean_charges_e": {"Zr": 1.29, "Fe": -1.94, "N": -1.91}, "charges_of_unlike_sites_e": {"Zr1": 1.16, "Zr2": 1.35}, "mean_basin_volumes_Å3": {"Zr": 15.5, "Fe": 22.9, "N": 12.5}}, "ground_state": {"method": "r²SCAN", "program": "our DFT code", "energy_above_hull_meV_per_atom": 47, "magnetic_order": "antiferromagnetic"}, "run_times": {"this_property": ["Our DFT code, r²SCAN single point with Bader charges (10 atoms, 600 k-points, spin-polarised): 53 s on 16 vCPUs (AMD EPYC)."]}}